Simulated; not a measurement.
{"formula": "ThNCl", "space_group": "P4/nmm", "property": "electric field gradients and quadrupole couplings", "method": {"name": "r²SCAN", "program": "dft", "known_error": "In our tests on 74 crystals, 83 quadrupole couplings of various elements lay typically 10% from the measured ones, and within 25% four times in five, though small ones can be far off."}, "notes": ["The gradients are for atoms at rest. Vzz is the tensor's principal value of largest size. A coupling is the size of eQVzz/h, for the isotope's tabulated quadrupole moment Q (Stone, IAEA, INDC(NDS)-0833, 2021).", "Spin–orbit coupling is left out, which can move the gradients at and beside Th. In our tests it moved some heavy elements' by next to nothing, and Bi's in Bi₂Se₃ by over half.", "We haven't compared a gradient at Th with measurement, so the known error doesn't cover it.", "The remaining notes are on the crystal's structure and ground state.", "The gap in r²SCAN is typically 20 to 30% too narrow, by our tests."], "values": {"sites": {"Th": {"Vzz_1e21_V_per_m2": 22.3, "asymmetry": 0.0, "isotope": "229Th", "quadrupole_coupling_size_MHz": 1674, "highest_NQR_line_MHz": 502}, "N": {"Vzz_1e21_V_per_m2": 0.51, "asymmetry": 0.0, "isotope": "14N", "quadrupole_coupling_size_MHz": 0.25, "highest_NQR_line_MHz": 0.187}, "Cl": {"Vzz_1e21_V_per_m2": -0.3, "asymmetry": 0.0, "Vzz_axis": "along c (towards a neighbouring Th)", "isotope": "35Cl", "quadrupole_coupling_size_MHz": 0.6, "highest_NQR_line_MHz": 0.3}}}, "structure": {"origin_choice": 2, "cell": {"a": 4.089, "c": 7.01}, "sites": [["Th", "2c", 0.25, 0.25, 0.1646], ["N", "2a", 0.75, 0.25, 0], ["Cl", "2c", 0.25, 0.25, 0.6227]], "relaxed_in": "r²SCAN", "starting_structure": "a calculated one from the Materials Project"}, "ground_state": {"method": "r²SCAN", "program": "dft", "energy_above_hull_meV_per_atom": 0, "magnetic_order": "none"}, "notes_on_the_results": {"notes": ["By Löwdin's projections, Cl's p orbital along the axis of Vzz holds 1.81 electrons, and the two across it 1.82 each on average. These counts move charge from anions to cations, so they compare only between sites with like neighbours, and to about 0.03 electron. In our tests an imbalance of under 0.2 electron followed the gradient poorly."]}, "run_times": {"this_property": ["r²SCAN single point with electric field gradients (6 atoms, 384 k-points): 4 s on 4 vCPUs (AMD EPYC).", "r²SCAN single point (6 atoms, 384 k-points): 4 s on 4 vCPUs (AMD EPYC).", "Together these used 32 vCPU-seconds."]}}